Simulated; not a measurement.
{"formula": "Ba5Bi2O2", "space_group": "C2/m", "property": "Seebeck coefficient against doping and temperature", "of": {"carriers": "electrons"}, "method": {"name": "Boltzmann equation at a constant relaxation time, on HSE06's bands with spin–orbit coupling, as our own script fitted them to its levels and r²SCAN's", "program": "The DFT code and BoltzTraP2 26.3.1", "known_error": "In our tests on 16 doped crystals with gaps under 1 eV in r²SCAN, it missed 66 measured coefficients by 20 μV/K in the median, and nine in ten by under 70."}, "notes": ["BoltzTraP2 interpolated the bands from 236 k-points that symmetry leaves distinct, and misses further points near the edges by about 1 meV.", "Each mass is that of one parabolic band with as many electrons and the same conductivity or Seebeck coefficient. Those are of the electrons alone, and count the undoped crystal's own among them.", "The values without an axis are for grains of all orientations side by side. In so low a symmetry the axes are the conductivity's principal ones, which are found anew at each doping and temperature.", "While one sign of carrier conducts, the coefficient depends on how the relaxation time changes with energy, and not on its length. The second set of values has scattering in proportion to the density of states, which in doped crystals missed measurements by more, nearly always falling short, and sometimes had the wrong sign.", "The highest power factor is sought among the dopings of 10¹⁷ to 10²¹ per cm³ that give the coefficient the carriers' own sign, and leave the Fermi level within 0.5 eV of the gap.", "Doping only moves the Fermi level in the static crystal's bands, which is crude at 10²¹ per cm³. Phonon drag and polarons are left out, and whether the crystal can be so doped or so heated isn't calculated.", "The remaining notes are on the crystal's structure and ground state.", "Without spin–orbit coupling, the gap in r²SCAN+rVV10 of a compound of Pb, Bi or Po can be far wider than the real one, as it is in PbTe and Bi₂Te₃.", "With spin–orbit coupling a gap in r²SCAN+rVV10 is usually too narrow, so it needn't be nearer the real one than the gap without."], "caution": "Some of these results are doubtful; see the notes after them.", "structure": {"cell": {"a": 14.108, "b": 5.568, "c": 8.103, "beta": 104.75}, "sites": [["Ba", "2a", 0, 0, 0], ["Ba", "4i", 0.1435, 0, 0.576], ["Ba", "4i", 0.3258, 0, 0.104], ["Bi", "4i", 0.4014, 0, 0.7024], ["O", "4i", 0.1611, 0, 0.8906]], "relaxed_in": "r²SCAN+rVV10", "starting_structure": "a calculated one from the Alexandria database"}, "values": {"net_doping_per_cm3": [1e+18, 1e+19, 1e+20, 1e+21], "seebeck_coefficient_microvolt_per_K": {"300 K": [-504, -310, -144, -47], "600 K": [-616, -419, -231, -90], "900 K": [-630, -481, -288, -123]}, "seebeck_coefficient_with_scattering_by_density_of_states_microvolt_per_K": {"300 K": [-417, -228, -87, -9], "600 K": [-535, -339, -160, -30], "900 K": [-575, -402, -212, -56]}, "seebeck_coefficient_by_axis_microvolt_per_K": {"best conducting": {"300 K": [-503, -309, -140, -37], "600 K": [-604, -407, -218, -76], "900 K": [-632, -463, -270, -110]}, "second": {"300 K": [-510, -316, -147, -50], "600 K": [-624, -427, -239, -90], "900 K": [-611, -488, -294, -115]}, "third": {"300 K": [-491, -301, -164, -70], "600 K": [-656, -460, -278, -133], "900 K": [-672, -538, -345, -168]}}, "conductivity_over_relaxation_time_1e18_per_ohm_m_s": {"300 K": [0.033, 0.33, 3.0, 24], "600 K": [0.028, 0.28, 2.7, 23], "900 K": [0.028, 0.25, 2.5, 21]}, "conductivity_over_relaxation_time_by_axis_1e18_per_ohm_m_s": {"best conducting": {"300 K": [0.061, 0.6, 5.5, 37], "600 K": [0.05, 0.5, 4.8, 34], "900 K": [0.045, 0.41, 4.0, 30]}, "second": {"300 K": [0.029, 0.28, 2.7, 24], "600 K": [0.026, 0.26, 2.5, 22], "900 K": [0.027, 0.24, 2.4, 20]}, "third": {"300 K": [0.0093, 0.089, 0.76, 11], "600 K": [0.0089, 0.089, 0.91, 12], "900 K": [0.011, 0.1, 1.0, 12]}}, "undoped_seebeck_coefficient_microvolt_per_K": {"600 K": -251, "900 K": -270}, "undoped_seebeck_coefficient_with_scattering_by_density_of_states_microvolt_per_K": {"600 K": -548, "900 K": -446}, "undoped_seebeck_coefficient_by_axis_microvolt_per_K": {"best conducting": {"600 K": -255, "900 K": -241}, "second": {"600 K": -380, "900 K": -339}, "third": {"600 K": 75, "900 K": -200}}, "undoped_conductivity_over_relaxation_time_1e18_per_ohm_m_s": {"600 K": 0.00014, "900 K": 0.0095}, "undoped_conductivity_over_relaxation_time_by_axis_1e18_per_ohm_m_s": {"best conducting": {"600 K": 0.00022, "900 K": 0.014}, "second": {"600 K": 0.00014, "900 K": 0.01}, "third": {"600 K": 5.8e-05, "900 K": 0.0042}}, "undoped_carriers_of_each_sign_per_cm3": {"600 K": 3100000000000000.0, "900 K": 2.5e+17}, "fermi_level_above_the_conduction_band_bottom_eV": {"300 K": [-0.08, -0.02, 0.06, 0.25], "600 K": [-0.23, -0.11, 0.02, 0.24], "900 K": [-0.4, -0.23, -0.04, 0.21]}, "conductivity_mass_in_electron_masses": {"300 K": [0.85, 0.87, 0.95, 1.2], "600 K": [0.99, 1.0, 1.0, 1.2], "900 K": [1.1, 1.1, 1.1, 1.4]}, "seebeck_mass_in_electron_masses": {"300 K": [1.1, 1.1, 1.2, 1.6], "600 K": [1.3, 1.3, 1.3, 1.6], "900 K": [1.4, 1.4, 1.4, 1.5]}, "highest_power_factor_over_relaxation_time_1e10_W_per_m_K2_s": {"300 K": 6.3, "600 K": 19, "900 K": 32}, "doping_at_that_power_factor_per_cm3": {"300 K": 2e+20, "600 K": 6e+20, "900 K": 7e+20}, "seebeck_coefficient_at_that_power_factor_microvolt_per_K": {"300 K": -119, "600 K": -118, "900 K": -147}, "gap_of_these_bands_eV": 1.11}, "ground_state": {"method": "r²SCAN+rVV10", "program": "dft", "energy_above_hull_meV_per_atom": 89, "magnetic_order": "none"}, "notes_on_the_results": {"notes": ["The bands are r²SCAN's, corrected by a fit to HSE06's own levels at 58 k-points. Near the edges the fit misses a point that is left out of it by about 9 meV, on average.", "The bands have a gap of 1.11 eV, against a gap of 0.95 eV in r²SCAN with spin–orbit coupling.", "Within 0.3 eV of their bottom, the conduction bands have minima at the zone-boundary point k = (1, 0, 0) (one valley) and at Γ (one valley, 0.12 eV higher). Here k is in the reciprocal axes of the conventional cell. Valleys with a barrier of under 15 meV between them count as one.", "The undoped crystal's own electrons and holes change the coefficient by 10 μV/K or more up to 10¹⁸ per cm³ at 900 K, and the second set's often at heavier doping and lower temperature too. Those values hang on the gap, and on giving electrons and holes the same relaxation time.", "The undoped values hang on the gap, and the coefficient above all on the assumption that electrons and holes have the same relaxation time. At 600 K they hold only for a perfect crystal, since a real one's defects can outnumber so few carriers. At 600 K the coefficient can be tens of μV/K off, since the sums count no state over 18 kT from the Fermi level. At 300 K the gap is too wide for the sums to give them.", "The remaining notes are on the crystal's structure and ground state.", "Another structure of this formula, one from Alexandria in space group P4/mmm, lies 47 meV per atom below the crystal."]}, "run_times": {"this_property": ["r²SCAN single point, 2 runs (9 atoms): 7 s (36 k-points) and 22 s (162 k-points) on 4 vCPUs (AMD EPYC).", "r²SCAN single point with band energies (9 atoms, 36 k-points, bands at 79 k-points): 7 s on 16 vCPUs (AMD EPYC).", "r²SCAN single point with band energies, 2 runs (9 atoms, 36 k-points): 13 s (bands at 23 k-points) and 15 s (bands at 44 k-points) on 4 vCPUs (AMD EPYC).", "r²SCAN+SOC single point with band energies, 6 runs (9 atoms, 36 k-points): from 9 s (bands at 6 k-points) to 39 s (bands at 92 k-points) on 16 vCPUs (AMD EPYC), summing to 2.2 min.", "Gaussian-process model of a hybrid's correction to the bands, 4 runs: 1 to 2 s each on 4 vCPUs, summing to 6 s.", "HSE06+SOC single point with band energies, 3 runs (9 atoms, 15 k-points, light settings): from 83 s to 2.5 min (both of those: bands at 16 k-points) on 16 vCPUs, summing to 5.3 min.", "BoltzTraP2, band interpolation and Boltzmann transport (9 atoms, 8 bands, 236 irreducible k-points): 5 s on 4 vCPUs (AMD EPYC).", "BoltzTraP2, band interpolation and search for valleys (9 atoms, 8 bands, 236 irreducible k-points): 3 s on 4 vCPUs (Intel Xeon).", "Together these used 2.1 vCPU-hours."]}}